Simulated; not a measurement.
{"subject": "Segregation of O as an interstitial to the Σ5 (310)[001] symmetric tilt boundary of CoSi2 (fluorite)", "series": ["Guests as interstitials at the Σ5 (310)[001] symmetric tilt boundary of CoSi2 (fluorite), in which the guest changes", "O as an interstitial at the grain boundaries of CoSi2 (fluorite), in which the boundary changes"], "method": "Plane-wave PAW r²SCAN, at a cutoff of 540 eV, with no spin–orbit coupling, zero-point energy or entropy. The periodic cell has 174 sites and one guest for every 0.89 nm² of the boundary, 8.4 Å from its images. Its size is fixed, and its second boundary, whose atoms are held, is 12.4 Å away. The learned potential PET-MAD proposed forms at the boundary from 66 starts. r²SCAN relaxed 7 of those forms, mostly the likeliest to be lowest. The perfect crystal, in a cell of 96 sites, was searched likewise. The potential also started the guest on the host's sites, with that atom pushed into a hole or onto the face, and in further holes. Forms that DFT found lower from those are included. Throughout, the perfect crystal included, the guest is an added atom. It may prefer another sort of site, which isn't compared here. A guest beside a vacancy wasn't tried, and a large one may lie lower there. Relaxations ran to 0.015 eV/Å, looser than the program's default, on 4 k-points with a Gaussian smearing of 0.25 eV. Each energy is a single point on 26 k-points, at a smearing of 0.15 eV, with a search for lower electronic states, extrapolated to no smearing. In those the program solves a few k-points and interpolates to the rest, which isn't its default, and the search's trials take a coarser mesh. The other cells' meshes are about as dense. The other methods are such single points on r²SCAN's lowest structures, scaled to their own volume of CoSi2: PBEsol (510 eV, lengths × 0.9993) and RPBE (510 eV, lengths × 1.0144). Neighbours are an element's atoms up to 1.25 times as far as its nearest. A segregation energy is a form's energy less that of the guest's lowest form in the perfect crystal, so a negative one means that the boundary binds it. Whether the guest would dissolve or precipitate isn't tested.", "known_errors": "In our tests on 6 cases in conducting compounds, twice the area moved the lowest segregation energy by 0.03 eV on average (3% of the mean size, and at most 0.05 eV), and the change in the work of separation by 0.02 eV on average (2% of the mean size, and at most 0.03 eV). Harder searches on other potentials found a form over 0.05 eV lower, in the bulk or at the boundary, in 1 of 20 random cases, and on the faces in 1 of 20. The wider cells were of NiAl, RuAl and TiN, the searches were in those, ZrN and TaN, and neither had a silicide or an antisite. An added guest in a conducting compound has many forms. ", "lab_check": "Too few measurements could be compared to pass or fail our segregation energies in conducting compounds. Against the only one, a loosely measured free energy in NiAl, r²SCAN bound the guest too strongly, by 438% of the measured size.", "clean_boundary": {"method": "r²SCAN", "crystal": "fluorite", "sigma": 5, "disorientation_deg": 36.87, "energy_J_m2": 1.29, "excess_volume_A": 0.22, "work_of_separation_J_m2": 3.41, "roomiest_hole_radius_A": 2.49, "roomiest_hole_radius_in_the_bulk_A": 2.3, "repeat_in_coincidence_cells": 2, "found_by": "A search of 6,984 trials on interatomic potentials, ranked by the learned PET-MAD, varied the grains' slide, the boundary's number of atoms and its repeat, at the crystal's composition. r²SCAN relaxed the lowest candidates, and this is the lowest of those that ended soundly, or the simplest that ties with it. Another form lies within 3% of its energy."}, "in_the_perfect_crystal": [{"form": "interstitial", "r²SCAN": {"nearest_site_of_the_clean_cell_A": 1.33, "guest_to_neighbours_A": {"Si": [1.65, 1.65], "Co": [1.98, 1.98]}, "guest_Voronoi_volume_A3": 10.4, "largest_move_of_the_host_A": 0.32, "guest_Bader_charge_e": -1.7}}], "at_the_boundary": [{"form": "interstitial, 1.3 Å from the plane", "such_places_per_nm2": 1.12, "r²SCAN": {"nearest_site_of_the_clean_cell_A": 1.2, "guest_to_neighbours_A": {"Si": [1.71, 1.77, 1.77]}, "guest_Voronoi_volume_A3": 12.6, "largest_move_of_the_host_A": 0.53, "guest_Bader_charge_e": -1.79, "segregation_energy_eV": -1.5}}, {"form": "interstitial, 1.8 Å from the plane", "such_places_per_nm2": 1.12, "r²SCAN": {"nearest_site_of_the_clean_cell_A": 1.23, "guest_to_neighbours_A": {"Si": [1.68, 1.69]}, "guest_Voronoi_volume_A3": 13.2, "largest_move_of_the_host_A": 1.47, "guest_Bader_charge_e": -1.69, "segregation_energy_eV": -1.49}}, {"form": "interstitial, 0.2 Å from the plane", "such_places_per_nm2": 1.12, "r²SCAN": {"nearest_site_of_the_clean_cell_A": 1.21, "guest_to_neighbours_A": {"Si": [1.67, 1.68], "Co": [2.19]}, "guest_Voronoi_volume_A3": 11.1, "largest_move_of_the_host_A": 0.48, "guest_Bader_charge_e": -1.67, "segregation_energy_eV": -1.31}}, {"form": "interstitial, 1.6 Å from the plane", "such_places_per_nm2": 1.12, "r²SCAN": {"nearest_site_of_the_clean_cell_A": 1.01, "guest_to_neighbours_A": {"Si": [1.72, 1.82, 1.82]}, "guest_Voronoi_volume_A3": 11.9, "largest_move_of_the_host_A": 0.92, "guest_Bader_charge_e": -1.77, "segregation_energy_eV": -1.3}}, {"form": "interstitial, 2.1 Å from the plane", "such_places_per_nm2": 1.12, "r²SCAN": {"nearest_site_of_the_clean_cell_A": 1.32, "guest_to_neighbours_A": {"Si": [1.67, 1.7]}, "guest_Voronoi_volume_A3": 13.6, "largest_move_of_the_host_A": 1.5, "guest_Bader_charge_e": -1.7, "segregation_energy_eV": -1.22}}, {"form": "interstitial, 0.4 Å from the plane", "such_places_per_nm2": 1.12, "r²SCAN": {"nearest_site_of_the_clean_cell_A": 1.06, "guest_to_neighbours_A": {"Si": [1.69, 1.69], "Co": [2.15]}, "guest_Voronoi_volume_A3": 10.8, "largest_move_of_the_host_A": 0.66, "guest_Bader_charge_e": -1.67, "segregation_energy_eV": -1.19}}], "lowest_form": {"segregation_energy_eV": {"r²SCAN": -1.5, "PBEsol": -1.48, "RPBE": -1.46}, "agreement": "The methods agree on the sign. In r²SCAN, PBEsol and RPBE the boundary binds the guest. They span 0.04 eV, or 3% of the largest."}, "cohesion": {"method": "The cell is parted at a weak cut, though not the weakest, by 13 Å of vacuum, with a dipole correction, and relaxed. The change in the work of separation is the guest's energy on the faces less that in its lowest form at the boundary (Rice and Wang's measure), so a positive one strengthens it and a negative one embrittles it. This is ideal brittle parting, with no plasticity, and it matters only as far as the guest gathers there. r²SCAN relaxed 6 of the potential's forms on the faces.", "lab_check": "Too few measurements could be compared to pass or fail our changes to cohesion in conducting compounds. r²SCAN had the right sign for 0 of 2 guests that mechanical tests find to strengthen NiAl's boundaries, or for 2 of 2 with the guest left where the cut finds it. No other compound was checked.", "doubts": ["Some of these results are doubtful; see the notes after them."], "with_the_guest_in_its_lowest_form_on_or_just_under_either_face": {"form": "added, in the outermost plane of a face that ends in Si, with an atom of Si pushed out of its site", "r²SCAN": {"site_without_the_guest": {"neighbours": "2 Co at a mean 2.25 Å and 3 Si at a mean 2.55 Å"}, "guest_to_the_pushed_atom_A": 4.51, "guest_off_that_site_A": 2.16, "guest_to_neighbours_A": {"Si": [1.68, 1.69]}, "largest_move_of_the_host_but_for_the_pushed_atom_A": 0.67, "guest_Bader_charge_e": -1.66, "change_in_work_function_eV": 0.12, "segregation_energy_eV": -3.23}, "change_in_work_of_separation_eV_per_guest": {"r²SCAN": -1.73, "PBEsol": -2.0, "RPBE": -1.94}, "at_this_coverage": {"r²SCAN": {"J_m2": -0.31, "percent_of_the_clean_work": -9.1}}, "agreement": "The methods agree on the sign. In r²SCAN, PBEsol and RPBE it lowers the work of this parting, which may not be the easiest. They span 0.27 eV, or 14% of the largest."}, "with_the_guest_left_where_that_cut_finds_it": {"form": "added, 0.2 Å beneath the outermost plane of a face that ends in Co and Si", "r²SCAN": {"guest_to_neighbours_A": {"Si": [1.79, 1.85, 1.86]}, "largest_move_of_the_host_A": 0.85, "guest_Bader_charge_e": -1.72, "change_in_work_function_eV": -0.11, "segregation_energy_eV": -2.2}, "change_in_work_of_separation_eV_per_guest": {"r²SCAN": -0.7, "PBEsol": -0.77, "RPBE": -0.73}, "at_this_coverage": {"r²SCAN": {"J_m2": -0.13, "percent_of_the_clean_work": -3.7}}, "agreement": "The methods agree on the sign. In r²SCAN, PBEsol and RPBE it lowers the work of this parting, which isn't the easiest. They span 0.07 eV, or 9% of the largest."}, "notes_on_the_results": {"doubts": ["In a form that counts on the faces, the pushed Si atom lies 4.5 Å from the guest. So they're nearly two separate defects, which may gain more by parting further than was allowed.", "In r²SCAN and RPBE, on the faces, the cell without the guest is magnetic, which may be an artefact.", "So its faces are metastable, and the value of a guest that disturbs them is unsure by up to about 0.6 eV."]}}, "structure": {"about": "The lowest form at the boundary, relaxed in r²SCAN, in Å, from the guest outwards. The boundary is normal to z.", "cell": [[10.631, 0.0, 0.0], [0.0, 8.405, 0.0], [0.0, 0.0, 24.816]], "atoms": "O 0.00 0.00 0.00; Si -0.07 1.69 -0.29; Si -1.46 -0.71 0.71; Si 1.46 -0.69 0.73; Co 0.05 -2.29 1.60; Si 1.45 2.21 1.55; Si -1.42 2.20 1.61; Co -0.07 1.92 -2.45; Co 2.67 -1.15 -1.20; Co -2.76 -1.07 -1.25; Si -1.28 -3.02 -0.10; Si 1.37 -3.05 -0.11; Si 1.28 0.03 -3.11; Si -1.34 0.02 -3.09; Co -2.59 0.39 2.31; Co 2.59 0.40 2.35; Si 1.83 2.86 -1.33; Si -1.28 -1.29 3.23; Si 1.33 -1.30 3.25; Si 3.39 0.97 -1.29; Si -1.85 3.02 -1.33; Si -1.41 -2.44 -2.55; Si 1.40 -2.46 -2.56; Si -3.65 1.05 -1.28; Si 4.02 -0.30 0.70; Si -4.04 -0.31 0.69; Co 0.05 2.96 3.20; Co 0.03 -4.02 -1.70; Co 0.01 -1.65 -4.11; Si -1.29 1.26 4.05; Si 1.33 1.26 4.07; Si -1.40 -3.82 2.43; Co -2.71 3.84 0.71; Si 1.49 -3.84 2.38; Co 2.92 3.75 0.57; Si -3.98 2.15 1.61; Si 3.99 2.11 1.75; Si 3.97 -2.77 -0.11; Si -3.96 -2.93 -0.13; Co 0.02 -0.42 4.91; Si 1.32 2.41 -4.21; Si -1.33 2.40 -4.28; Si 3.98 -0.20 -3.34; Si -4.03 -0.19 -3.31; Si -3.97 -1.24 3.23; Si 4.01 -1.23 3.24; Si 3.92 -2.64 -2.52; Co 5.17 1.62 -0.06; Co -4.05 3.33 -1.46; Si -3.95 -2.82 -2.51; Co 2.61 0.66 -4.93; Co -2.66 0.69 -4.91; Co -2.67 -2.92 4.10; Co 2.72 -2.94 4.07; Si 4.28 3.50 -1.47; Co 2.56 4.06 -3.24; Si -3.94 1.25 4.06; Co -2.45 4.09 -3.32; Si 3.99 1.24 4.09; Co -5.30 -2.02 1.47; Co 5.18 1.55 -2.55; Si -4.00 -3.73 2.43; Si 4.06 -3.74 2.41; Si -1.34 -0.94 -5.83; Si 1.33 -0.98 -5.85; Si -3.97 2.46 -4.04; Si 1.31 -3.45 -5.00; Si -1.27 -3.43 -5.02; Si 3.92 2.41 -4.19; Si -1.31 -2.10 5.76; Si 1.37 -2.11 5.76; Si -1.32 3.77 4.89; Si 1.37 3.78 4.90; Co -2.63 2.10 5.75; Co 2.67 2.08 5.75; Si -1.31 0.41 6.56; Co 0.02 3.26 -5.89; Si 1.37 0.39 6.58; Co -5.29 2.96 3.31; Co -5.31 -1.91 -4.08; Si 1.33 1.55 -6.67; Si -1.34 1.55 -6.67; Si -4.00 -0.99 -5.79; Si 4.00 -0.99 -5.81; Co -5.29 -0.41 4.92; Si -3.92 -3.52 -4.99; Si 3.94 -3.52 -4.98; Si -3.96 -2.08 5.81; Si 4.01 -2.09 5.81; Si -3.96 3.80 4.96; Si 4.01 3.79 4.96; Co 0.00 -0.13 -7.50; Co 0.00 -3.80 6.56; Co -2.65 -2.64 -6.66; Co 2.66 -2.66 -6.66; Si -3.98 0.44 6.61; Si 4.03 0.44 6.63; Si 3.98 1.53 -6.62; Si -3.98 1.55 -6.62; Co -2.59 -1.22 7.49; Si 1.29 2.88 7.39; Si -1.28 2.90 7.41; Co 2.69 -1.24 7.51; Co 0.01 1.09 8.29; Co -5.31 3.23 -5.77; Si -1.32 -1.81 -8.33; Si 1.33 -1.82 -8.36; Si -1.34 4.08 -7.54; Si 1.34 4.09 -7.56; Si 1.34 -2.93 8.18; Si -1.29 -2.95 8.25; Si -3.92 2.96 7.44; Si 3.94 2.96 7.44; Co 2.68 2.37 -8.34; Co -2.67 2.39 -8.36; Co 5.32 -0.13 -7.49; Si -1.31 0.73 -9.17; Si 1.33 0.71 -9.18; Co -5.30 -3.79 6.67; Si -3.98 4.06 -7.46; Si 3.98 4.04 -7.47; Si -3.98 -1.81 -8.31; Si -1.27 -0.57 9.31; Si 1.37 -0.56 9.30; Si 3.99 -1.82 -8.34; Si -3.88 -2.97 8.23; Si 3.97 -3.02 8.39; Co -0.02 -3.49 -9.24; Si -3.96 -0.36 9.08; Si 4.04 -0.36 9.12; Co -5.30 1.35 8.36; Si -4.00 0.70 -9.18; Si 4.01 0.70 -9.19; Si -1.36 1.91 9.84; Si 1.41 1.90 9.84; Co 2.47 3.76 9.10; Co -2.54 3.78 9.18; Co 0.09 -2.39 10.03; Co -2.62 -0.96 -10.01; Co 2.67 -0.97 -10.04; Si 1.35 3.23 -10.02; Si -1.38 3.25 -10.06; Si -3.88 2.07 9.91; Si 3.95 2.26 9.92; Co -0.01 1.57 -10.87; Co -5.32 -3.53 -9.12; Co -0.01 3.46 10.70; Si 4.00 3.19 -10.01; Si -4.01 3.21 -10.03; Si 1.37 -2.69 -10.86; Si -1.36 -2.68 -10.90; Co -5.17 -2.12 9.87; Co 2.74 0.51 11.17; Co -2.60 0.57 11.21; Si -3.94 -2.67 -10.67; Si -1.75 -3.38 11.07; Si -3.37 -1.53 11.12; Si -1.38 -0.04 -11.71; Si 1.81 -3.53 11.12; Si 1.43 -0.02 -11.72; Si 3.99 -2.71 -10.80; Si 3.67 -1.61 11.15; Si 0.07 -1.72 12.10; Co -5.30 1.50 -10.96; Co 4.05 -3.89 10.97; Si -3.98 -0.25 -11.70; Si 4.05 -0.23 -11.70; Si -4.24 -4.04 10.95; Si 1.31 2.39 12.29; Si -1.32 2.43 12.28; Co 2.64 4.05 -11.71; Co -2.79 4.13 -11.84; Si -3.90 2.22 12.32; Si 3.95 2.41 12.30; Co -5.15 -2.18 12.36"}, "run_times": ["relaxations with the learned potential PET-MAD, which propose the guest's sites, 4 runs (96 to 174 atoms): 169 to 1,154 s each on 16 vCPUs (AMD EPYC).", "r²SCAN relaxation, 18 runs (96 to 175 atoms): 111 to 576 s each on 8 vCPUs (AMD EPYC, Intel Xeon).", "r²SCAN single point, with a search for lower electronic states, in the DFT code, 2 runs (96 to 97 atoms): 536 to 578 s each on 8 vCPUs (AMD EPYC).", "PBEsol stresses of the perfect crystal, for its lattice, in the DFT code (3 atoms): 6 s on 16 vCPUs (AMD EPYC).", "PBEsol single point, with a search for lower electronic states, in the DFT code, 2 runs (96 to 97 atoms): 272 to 289 s each on 8 vCPUs (AMD EPYC).", "RPBE stresses of the perfect crystal, for its lattice, in the DFT code (3 atoms): 6 s on 16 vCPUs (AMD EPYC).", "RPBE single point, with a search for lower electronic states, in the DFT code, 2 runs (96 to 97 atoms): 237 to 294 s each on 8 vCPUs (AMD EPYC).", "r²SCAN single point, with a search for lower electronic states, in the DFT code, 9 runs (174 to 175 atoms): 44 to 165 s each on one H200.", "PBEsol single point, with a search for lower electronic states, in the DFT code, 4 runs (174 to 175 atoms): 26 to 59 s each on one H200.", "RPBE single point, with a search for lower electronic states, in the DFT code, 4 runs (174 to 175 atoms): 23 to 68 s each on one H200.", "r²SCAN relaxation, 7 runs (174 to 175 atoms): 33 to 53 s each on one H200.", "r²SCAN relaxation, 5 runs (174 to 175 atoms): 36 to 51 s each on one H100.", "r²SCAN single point, with a search for lower electronic states, in the DFT code (175 atoms): 138 s on one H100.", "PBEsol single point, with a search for lower electronic states, in the DFT code (175 atoms): 64 s on one H100.", "RPBE single point, with a search for lower electronic states, in the DFT code (175 atoms): 59 s on one H100."]}